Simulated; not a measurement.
{"formula": "C12H12Br2CdN2", "space_group": "C2/c", "property": "electric field gradients and quadrupole couplings", "method": {"name": "r²SCAN+rVV10", "program": "dft", "known_error": "In our tests on 74 crystals, 83 quadrupole couplings of various elements lay typically 10% from the measured ones, and within 25% four times in five, though small ones can be far off."}, "notes": ["The gradients are for atoms at rest. Vzz is the tensor's principal value of largest size. A coupling is the size of eQVzz/h, for the isotope's tabulated quadrupole moment Q (Stone, IAEA, INDC(NDS)-0833, 2021). A site's number counts its element's sites in the structure's order.", "Our tests had no ²H, and no ¹⁴N in a molecule. Where water or a CH₃, NH₃ or NH₄ group turns, a measured coupling is an average, and can be far smaller.", "The remaining notes are on the crystal's structure and ground state.", "The gap in r²SCAN+rVV10 is typically 20 to 30% too narrow, by our tests."], "structure": {"cell": {"a": 19.199, "b": 9.57, "c": 7.3, "beta": 103.14}, "sites": [["N", "8f", 0.0632, 0.2157, 0.38], ["H", "8f", 0.0484, 0.1334, 0.837], ["H", "8f", 0.146, 0.3256, 0.5443], ["H", "8f", 0.1647, 0.1219, 0.0545], ["H", "8f", 0.2404, 0.0733, 0.8323], ["H", "8f", 0.2425, 0.2755, 0.2885], ["H", "8f", 0.2196, 0.4428, 0.3594], ["Cd", "4e", 0, 0.4162, 0.25], ["C", "8f", 0.0349, 0.0916, 0.3183], ["C", "8f", 0.0709, 0.032, 0.882], ["C", "8f", 0.1271, 0.2214, 0.4991], ["C", "8f", 0.1371, 0.0253, 0.0051], ["C", "8f", 0.1678, 0.1038, 0.5645], ["C", "8f", 0.24, 0.1159, 0.6932], ["Br", "8f", 0.0876, 0.4041, 0.9765]], "relaxed_in": "r²SCAN+rVV10", "starting_structure": "a measured one from the Crystallography Open Database"}, "values": {"sites": {"N": {"Vzz_1e21_V_per_m2": -7.57, "asymmetry": 0.16, "isotope": "14N", "quadrupole_coupling_size_MHz": 3.74, "highest_NQR_line_MHz": 2.96}, "H1": {"Vzz_1e21_V_per_m2": 2.82, "asymmetry": 0.06, "isotope": "2H", "quadrupole_coupling_size_MHz": 0.195, "highest_NQR_line_MHz": 0.149}, "H2": {"Vzz_1e21_V_per_m2": 2.72, "asymmetry": 0.08, "isotope": "2H", "quadrupole_coupling_size_MHz": 0.188, "highest_NQR_line_MHz": 0.145}, "H3": {"Vzz_1e21_V_per_m2": 2.82, "asymmetry": 0.04, "isotope": "2H", "quadrupole_coupling_size_MHz": 0.195, "highest_NQR_line_MHz": 0.148}, "H4": {"Vzz_1e21_V_per_m2": 2.81, "asymmetry": 0.02, "isotope": "2H", "quadrupole_coupling_size_MHz": 0.194, "highest_NQR_line_MHz": 0.147}, "H5": {"Vzz_1e21_V_per_m2": 2.83, "asymmetry": 0.04, "isotope": "2H", "quadrupole_coupling_size_MHz": 0.195, "highest_NQR_line_MHz": 0.148}, "H6": {"Vzz_1e21_V_per_m2": 2.72, "asymmetry": 0.03, "isotope": "2H", "quadrupole_coupling_size_MHz": 0.188, "highest_NQR_line_MHz": 0.142}, "Cd": {"Vzz_1e21_V_per_m2": 9.53, "asymmetry": 0.43}, "C1": {"Vzz_1e21_V_per_m2": 2.26, "asymmetry": 0.79}, "C2": {"Vzz_1e21_V_per_m2": 3.12, "asymmetry": 0.15}, "C3": {"Vzz_1e21_V_per_m2": 2.88, "asymmetry": 0.8}, "C4": {"Vzz_1e21_V_per_m2": 3.5, "asymmetry": 0.12}, "C5": {"Vzz_1e21_V_per_m2": 3.1, "asymmetry": 0.2}, "C6": {"Vzz_1e21_V_per_m2": 0.8, "asymmetry": 0.1}, "Br": {"Vzz_1e21_V_per_m2": -14.5, "asymmetry": 0.66, "Vzz_axis": "at 88° to its shortest bond (to Cd)", "isotope": "79Br", "quadrupole_coupling_size_MHz": 108, "highest_NQR_line_MHz": 57.8}}}, "ground_state": {"method": "r²SCAN+rVV10", "program": "dft", "energy_above_hull_meV_per_atom": 150, "magnetic_order": "none"}, "notes_on_the_results": {"notes": ["By Löwdin's projections, Br's p orbital along the axis of Vzz holds 1.95 electrons, and the two across it 1.87 each on average. These counts move charge from anions to cations, so they compare only between sites with like neighbours, and to about 0.03 electron. In our tests an imbalance of under 0.2 electron followed the gradient poorly."]}, "run_times": {"this_property": ["r²SCAN+rVV10 single point with electric field gradients (58 atoms, 60 k-points): 21 s on 16 vCPUs (AMD EPYC).", "r²SCAN+rVV10 single point (58 atoms, 60 k-points): 33 s on 16 vCPUs (AMD EPYC).", "Together these used 14 vCPU-minutes."]}}